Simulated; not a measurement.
{"material": "amorphous In₃₉Sn₃₉Zn₂₂ oxide", "nominal_atomic_percent": {"In": 15.09, "O": 61.32, "Sn": 15.09, "Zn": 8.51}, "how_its_cells_were_made": "The learned potential PET-MAD-S 1.6 cooled 6 melts of about 100 atoms (starting temperature 3400 to 3900 K) at 74 to 85 K/ps, with its pressure corrected to DFT's, to 45% of their starting temperature, and then to 300 K in a few ps. VASP, in r²SCAN+rVV10 without spin, then relaxed each glass's atoms and volume at 0 K. Springs kept the hot anions from pairing. So fast a quench leaves more disorder than a real glass has, and the composition may really crystallise or unmix.", "cell": "Number 5 of 6. One cell's values scatter about the glass's.", "atoms_in_the_cell": {"In": 16, "O": 62, "Sn": 15, "Zn": 8}, "structure": {"method": "A learned potential's quench, last relaxed in r²SCAN+rVV10 by our DFT code.", "cubic_cell_side_angstrom": 10.912, "positions_angstrom": {"In": [[10.84, 4.23, 7.21], [6.52, 7.21, 0.68], [3.91, 1.04, 10.37], [9.05, 6.36, 9.81], [8.69, 3.26, 9.63], [7.64, 5.1, 6.59], [7.51, 0.06, 10.04], [2.47, 3.39, 1.91], [8.2, 2.8, 4.47], [1.49, 6.92, 8.24], [3.39, 6.39, 0.34], [3.11, 3.61, 8.33], [7.76, 2.29, 1.51], [4.93, 10.76, 5.2], [4.24, 6.24, 5.74], [9.71, 5.37, 1.97]], "O": [[9.58, 1.49, 5.41], [2.52, 9.46, 3.75], [7.72, 1.65, 8.55], [6.41, 0.73, 0.86], [5.23, 5.55, 1.25], [3.51, 1.21, 4.04], [6.19, 8.84, 5.22], [4.84, 7.86, 10.29], [4.36, 1.73, 6.33], [4.92, 2.71, 9.03], [2.26, 1.87, 9.32], [5.78, 5.68, 7.1], [6.69, 0.17, 6.49], [1.18, 8.92, 7.48], [3.61, 7.34, 7.75], [6.25, 8.27, 2.42], [4.14, 5.13, 9.63], [10.34, 7.55, 8.85], [0.43, 6.14, 6.51], [10.8, 0.16, 2.68], [8.69, 6.95, 0.93], [8.23, 0.82, 3.17], [7.0, 6.27, 9.77], [0.8, 2.51, 0.62], [1.45, 4.87, 8.69], [9.21, 1.42, 10.81], [1.91, 5.07, 0.96], [2.46, 0.05, 1.24], [2.98, 7.9, 1.71], [8.91, 4.89, 8.22], [6.02, 8.4, 7.99], [3.05, 10.07, 9.79], [0.89, 10.85, 5.16], [8.56, 9.12, 3.39], [9.4, 4.51, 5.49], [3.61, 9.85, 6.55], [5.52, 10.88, 3.27], [10.59, 2.91, 8.84], [0.16, 8.32, 4.59], [9.23, 9.87, 6.18], [8.63, 6.26, 3.58], [1.92, 7.52, 10.17], [5.85, 6.0, 4.4], [7.05, 3.07, 6.26], [0.37, 5.95, 3.31], [3.49, 4.42, 6.41], [8.25, 7.22, 5.99], [7.95, 9.5, 0.6], [8.39, 9.64, 8.6], [4.18, 2.52, 0.98], [9.9, 4.75, 10.89], [6.48, 3.03, 3.11], [2.62, 7.25, 4.94], [0.29, 10.19, 10.24], [1.47, 2.86, 6.42], [1.36, 2.37, 3.36], [7.19, 3.62, 0.07], [3.65, 4.05, 3.59], [5.42, 0.08, 9.01], [10.59, 0.51, 8.03], [9.27, 3.38, 2.63], [0.44, 8.5, 1.65]], "Sn": [[1.9, 9.1, 5.65], [7.06, 10.21, 2.29], [3.08, 2.9, 5.14], [9.74, 10.57, 4.32], [1.87, 0.35, 3.16], [5.94, 1.81, 7.55], [1.88, 9.2, 0.35], [7.45, 9.1, 6.8], [7.14, 7.51, 4.07], [10.12, 6.49, 4.99], [1.59, 7.61, 3.11], [0.35, 1.33, 9.92], [4.27, 9.31, 8.44], [5.31, 6.56, 8.77], [10.41, 9.48, 8.44]], "Zn": [[8.74, 0.88, 7.07], [0.81, 4.3, 10.45], [0.5, 1.28, 6.44], [9.5, 8.69, 1.45], [5.33, 3.95, 10.78], [5.44, 4.71, 2.99], [5.02, 1.71, 2.6], [10.62, 2.08, 2.19]]}}, "density": {"method": "The volume that VASP's r²SCAN+rVV10 gave after the learned potential's quench.", "known_error": "It was 4% from the measured density (root mean square) in 45 oxide glasses and dense films.", "g_per_cm3": 6.56}, "thermal_conductivity": {"method": "Calculated by the harmonic theory of Allen and Feldman, in r²SCAN+rVV10 without spin, by our plane-wave PAW DFT code. That relaxed the cell's atoms again at its volume, to 0.003 eV/Å, and found its force constants by perturbation theory, at 500 eV and Γ. They were interpolated to 4×4×4 wavevectors, with the long-ranged forces of the Born charges. A mode's diffusivity sums its couplings to the others by the heat flux, and we gave that sum's delta function a Gaussian's standard deviation of 1 meV, which is four spacings of the lower half of the modes. The modes have Bose–Einstein statistics, and the structure is frozen at every temperature. Anharmonicity, the long free paths of sound waves, any electrons' heat and a film's interfaces are left out.", "known_error": "It usually reads low, and it failed its check on films. For about 55 bulk oxide glasses at room temperature, it gave a median 0.8 of the measured value, and 0.65 to 1.1 for eight in ten. About a quarter of those were measured as diffusivities, which we multiplied by our own heat capacities. For 19 oxide and nitride films the median was 0.8 too, but that range was 0.5 to 1.6, and it predicted the changes between one laboratory's films no better than assuming none. In–Zn and In–Ga–Zn oxides read 0.45 to 0.75, and no oxide of Hf or Zr could be checked. Other temperatures are nearly unchecked, and the cold values can be much lower still, as Si₃N₄'s was at 100 K.", "at_300_k_w_per_m_k": 0.781, "along_x_y_and_z_at_300_k_w_per_m_k": [0.74, 0.737, 0.867], "by_temperature_w_per_m_k": {"100 K": 0.434, "150 K": 0.572, "200 K": 0.669, "250 K": 0.735, "300 K": 0.781, "400 K": 0.836, "500 K": 0.866, "600 K": 0.884}}, "dielectric_response": {"method": "Perturbation theory in r²SCAN+rVV10 by our DFT code, on a shifted 2×2×2 mesh, with the ions' part from the harmonic modes at Γ. One soft mode can dominate that part in a cell.", "known_error": "These weren't themselves checked against measurements. In 356 oxide cells both constants were a median 2% above those of a method in VASP, whose static constant erred by about 25% against measured oxides. That one was 1.6 to 1.8 times too high for five of nine films with much La or Zr, and only 0.4 to 0.6 of the four highest measured constants, those of Nb₂O₅, SrTa₂O₆, LaLuO₃ and a bismuth borate.", "electronic_dielectric_constant": 4.3, "static_dielectric_constant": 14.3, "mean_born_charges_e": {"In": 3.3, "O": -2.11, "Sn": 4.04, "Zn": 2.16}}, "run_times": ["r²SCAN+rVV10 relaxation, perturbation theory with a field and Allen–Feldman sums in our DFT code (101 atoms): 709 s on 16 vCPUs (AMD EPYC)."]}